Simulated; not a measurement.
{"material": "amorphous SiO₂/largely crystalline HfO₂ with an oxide layer of 75% Sm and 25% Ti", "family": "dipole layers between amorphous silica and largely crystalline hafnia", "design": {"dopant": "Ti", "codopant": "Sm", "share": 75}, "added_cations_1e14_per_cm2": {"Sm": 5.44, "Ti": 1.81}, "method": "Learned potentials made this structure. NEP89 quenched the two films, and PET-MAD relaxed them, and then, with every mass set to 25 u, melted the middle of the stack at 5000 K, held it at 3200 K for 4.5 ps, cooled it to 1400 K in 9 ps and then to 100 K, and relaxed it. r²SCAN in our DFT code at 500 eV (PAW, Γ point, dipole correction) then relaxed it for up to 12 steps, towards 0.12 eV/Å. Atoms tagged 0 stayed where the potentials put them, and those tagged 2 moved as one body. The undoped stacks' and crystalline oxides' values were calculated beforehand in our DFT code, with the same PAW files. A threshold shift is the vacuum step of a blank, which is the same stack with a layer of HfO₂, less this stack's. The learned potential is poor for open 4f shells, so it melted Y in place of Sm, and only the DFT relaxation tells the two apart. There Sm is trivalent, with its 4f electrons held in the core, so their levels are left out of the gap.", "check_against_measurements": "This method missed its check: for six elements, differences between mean shifts were 0.32 V off, where 0.25 was allowed and predicting no change gives 0.44. That supports a large change's direction, and not its size. The other quantities are unchecked. No measured shift was compared for Sm. Measured with Ti alone, in other stacks: about +0.25 V for 1 nm of its oxide (Maeng et al., Applied Physics Letters 96, 082905, 2010).", "limits": "There is no silicon channel, gate metal or fixed charge, and the layer was put at the interface by hand. The potentials have no explicit long-range electrostatics. PET-MAD's energies favour large dipoles more than r²SCAN's do, so it probably exaggerates differences between layers. The slab's free faces can set its gap. The melt's height is fixed by an assumed volume for each oxide, which the added thickness mostly repeats.", "note": "This is one small glass. Its step scatters from glass to glass by 0.6 to 1.2 V, depending on the layer, so only the mean of many is a prediction. A state's shares are as our DFT code divides it among the atoms, and another division would give other shares.", "caution": "Some of these results are doubtful; see the notes after them.", "zero_of_the_shifts": "The blank only adds HfO₂ to HfO₂, which should shift nothing, yet its vacuum step lies 0.26 ± 0.05 V from that of the stack with no layer, for an unknown cause. So the zero of these shifts is unsure by about that much, and those from the blank were mostly more negative than the measured ones.", "threshold_shift_of_all_cells_V": {"mean": -0.375, "standard_error": 0.073, "cells": 128, "mean_from_the_stack_with_no_layer": -0.11}, "r2SCAN": {"vacuum_step_hafnia_less_silica_eV": -1.322, "slab_gap_eV": 3.119, "highest_filled_state_shares": {"O": 0.95, "Si": 0.04, "Hf": 0.0, "Sm": 0.01, "Ti": 0.0}, "lowest_empty_state_shares": {"O": 0.18, "Si": 0.01, "Hf": 0.03, "Sm": 0.01, "Ti": 0.77}, "threshold_shift_V": 0.406, "largest_force_left_eV_per_angstrom": 0.077, "dopants": {"Sm": {"effective_coordination_number": 4.89, "oxygen_bond_angstrom": 2.313, "share_of_its_oxygens_on_Si": 0.62, "share_of_its_oxygens_on_Hf": 0.45}, "Ti": {"effective_coordination_number": 4.19, "oxygen_bond_angstrom": 1.883, "share_of_its_oxygens_on_Si": 0.5, "share_of_its_oxygens_on_Hf": 0.7}}, "Si_O_Si_bridges": 37, "oxygens_on_one_Si": 23, "O_O_bonds": 0}, "structure_from_the_learned_potentials": {"cell_angstrom": [10.5, 10.5, 30.0], "elements": "O O O O O O O O O O Si O O Si O Si O Si Si Si O O Si O Si Si O O O O O O O O O Si Si Si Si O O O O Si Si Si Si O O O O O O Si O Si Si Si O Si Si O O O Si O O O O O O O O O Hf O O Hf O O O O Hf Hf O Hf Hf O O O O O O O Hf Hf Hf O O O Hf O O O O Hf O O O O O Hf Hf O O O O Hf O O O Hf Hf O O Hf Hf O O O Hf O Hf O O Hf Hf O Hf O Hf O O O O Sm Sm O O O O O O O Sm Sm O Sm Sm O O Ti O Ti O", "tags": "111111010110011001101100110001111110100000001100101011010100010101000000212212122222111121121111122112211112221212222211212122112222211111212211111111111111111111111", "positions_angstrom": [[5.608, 1.897, 13.675], [5.444, 5.815, 13.619], [8.928, 9.784, 10.852], [0.624, 0.783, 10.696], [10.014, 3.487, 10.573], [4.731, 3.548, 18.534], [4.453, 9.65, 7.045], [10.04, 10.423, 13.787], [8.537, 1.467, 6.596], [9.626, 5.931, 11.438], [5.878, 5.629, 12.038], [7.376, 3.233, 5.283], [0.946, 4.693, 7.285], [4.62, 2.191, 14.928], [5.716, 0.466, 11.011], [6.876, 3.673, 9.207], [5.668, 2.308, 6.808], [4.746, 7.112, 14.281], [0.815, 2.439, 10.602], [7.638, 4.477, 6.324], [7.688, 4.633, 10.212], [7.005, 2.111, 9.593], [7.037, 1.801, 6.068], [3.736, 7.984, 9.104], [8.68, 0.57, 14.462], [10.098, 10.234, 9.878], [4.227, 7.091, 6.697], [0.634, 2.072, 6.876], [2.06, 8.692, 7.178], [8.504, 5.264, 13.797], [3.655, 0.756, 18.344], [4.776, 6.151, 10.989], [4.11, 6.51, 15.65], [8.893, 2.156, 14.345], [2.059, 2.975, 19.301], [10.15, 5.696, 7.309], [8.668, 6.374, 12.673], [1.544, 3.213, 7.614], [5.978, 0.838, 9.455], [6.539, 0.26, 5.691], [0.088, 8.867, 9.011], [5.784, 6.479, 8.674], [7.687, 3.846, 7.822], [4.573, 2.698, 7.934], [2.781, 9.002, 13.417], [5.026, 7.302, 9.838], [0.469, 8.68, 7.429], [9.09, 5.178, 6.184], [5.895, 8.453, 10.438], [5.279, 3.87, 8.849], [2.94, 9.182, 15.037], [10.352, 9.984, 6.653], [1.736, 2.645, 11.94], [10.3, 8.802, 13.876], [9.738, 0.863, 8.783], [3.492, 2.38, 18.681], [5.798, 6.813, 7.066], [9.296, 4.92, 10.204], [4.536, 1.378, 8.89], [9.944, 0.983, 7.183], [3.575, 8.362, 7.515], [9.127, 7.901, 13.167], [6.461, 5.6, 6.237], [7.382, 10.431, 13.754], [6.073, 9.755, 6.908], [3.61, 7.606, 13.212], [9.519, 5.755, 8.802], [6.605, 8.215, 6.756], [3.15, 3.108, 7.273], [6.627, 10.364, 8.324], [1.504, 2.949, 9.202], [10.481, 7.232, 6.912], [4.572, 1.472, 22.899], [2.904, 5.154, 20.932], [1.07, 8.193, 24.289], [1.067, 9.446, 22.706], [0.408, 4.945, 18.748], [6.319, 5.608, 23.189], [4.473, 8.633, 19.509], [1.072, 6.721, 22.901], [6.318, 4.233, 24.659], [8.066, 9.448, 22.706], [9.819, 5.61, 23.189], [4.572, 2.941, 24.291], [10.386, 8.475, 15.457], [9.512, 1.496, 19.287], [9.767, 6.641, 19.138], [7.827, 2.545, 19.489], [8.069, 6.724, 22.899], [8.387, 10.424, 15.974], [5.801, 8.35, 14.369], [1.073, 4.195, 22.709], [6.046, 8.869, 17.122], [1.591, 0.752, 15.989], [1.017, 4.21, 20.572], [0.909, 9.448, 20.543], [9.691, 9.27, 17.402], [2.821, 1.793, 24.716], [2.819, 4.234, 24.667], [9.794, 0.254, 21.063], [8.004, 9.472, 20.615], [9.815, 1.795, 24.716], [2.822, 7.045, 24.717], [6.326, 4.944, 21.016], [0.5, 7.612, 17.79], [4.134, 4.784, 16.983], [2.651, 0.01, 21.05], [6.319, 9.485, 24.664], [8.07, 1.476, 22.89], [4.57, 6.723, 22.897], [1.812, 7.691, 20.258], [9.817, 0.359, 23.19], [4.601, 4.156, 20.55], [6.318, 7.042, 24.716], [9.82, 7.044, 24.715], [4.576, 9.448, 22.704], [4.567, 4.196, 22.708], [2.819, 0.359, 23.189], [8.08, 5.518, 19.016], [8.392, 10.324, 18.761], [1.069, 1.471, 22.906], [3.088, 7.363, 18.869], [4.571, 8.192, 24.289], [6.326, 0.174, 21.027], [2.82, 9.486, 24.658], [8.07, 2.943, 24.285], [4.466, 10.467, 20.283], [9.726, 8.242, 20.395], [8.07, 4.2, 22.703], [6.324, 1.792, 24.714], [8.069, 8.193, 24.29], [9.818, 4.236, 24.66], [6.322, 0.356, 23.188], [10.027, 2.92, 20.678], [10.359, 2.414, 17.71], [8.191, 4.168, 20.499], [6.284, 9.855, 15.58], [2.959, 3.007, 17.088], [1.07, 2.944, 24.293], [2.418, 5.703, 17.396], [2.82, 5.606, 23.194], [9.815, 9.486, 24.661], [8.532, 7.784, 17.877], [4.209, 2.155, 20.302], [4.678, 5.997, 18.583], [1.022, 2.281, 14.302], [4.022, 1.633, 12.054], [6.986, 7.898, 20.456], [1.228, 8.471, 13.205], [3.187, 10.285, 12.598], [6.115, 4.043, 12.08], [0.87, 3.953, 15.635], [2.77, 8.731, 17.429], [3.199, 2.354, 14.194], [1.785, 7.328, 16.008], [7.119, 3.602, 13.952], [4.704, 0.759, 15.818], [7.15, 9.266, 11.834], [6.486, 7.281, 18.581], [0.456, 10.275, 18.708], [5.28, 3.538, 15.615], [2.968, 10.423, 16.588], [7.185, 6.695, 12.016], [1.079, 3.686, 17.408], [9.882, 5.49, 21.025]]}, "structure_after_r2SCAN": {"cell_angstrom": [10.5, 10.5, 30.0], "elements": "O O O O O O O O O O Si O O Si O Si O Si Si Si O O Si O Si Si O O O O O O O O O Si Si Si Si O O O O Si Si Si Si O O O O O O Si O Si Si Si O Si Si O O O Si O O O O O O O O O Hf O O Hf O O O O Hf Hf O Hf Hf O O O O O O O Hf Hf Hf O O O Hf O O O O Hf O O O O O Hf Hf O O O O Hf O O O Hf Hf O O Hf Hf O O O Hf O Hf O O Hf Hf O Hf O Hf O O O O Sm Sm O O O O O O O Sm Sm O Sm Sm O O Ti O Ti O", "tags": "111111010110011001101100110001111110100000001100101011010100010101000000212212122222111121121111122112211112221212222211212122112222211111212211111111111111111111111", "positions_angstrom": [[5.436, 1.935, 13.8], [5.368, 5.832, 13.679], [8.987, 9.81, 10.881], [0.672, 0.787, 10.665], [9.98, 3.49, 10.543], [4.497, 3.498, 18.574], [4.453, 9.65, 7.045], [9.823, 10.481, 13.828], [8.537, 1.467, 6.596], [9.572, 5.937, 11.449], [5.79, 5.652, 12.08], [7.376, 3.233, 5.283], [0.946, 4.693, 7.285], [4.399, 2.233, 15.013], [5.707, 0.475, 11.006], [6.876, 3.673, 9.207], [5.668, 2.308, 6.808], [4.652, 7.079, 14.427], [0.787, 2.453, 10.586], [7.638, 4.477, 6.324], [7.66, 4.642, 10.22], [7.007, 2.111, 9.589], [7.037, 1.801, 6.068], [3.736, 7.984, 9.104], [8.469, 0.616, 14.543], [10.128, 10.239, 9.875], [4.227, 7.091, 6.697], [0.634, 2.072, 6.876], [2.06, 8.692, 7.178], [8.495, 5.313, 13.846], [3.336, 0.788, 18.427], [4.711, 6.215, 11.028], [4.149, 6.483, 15.854], [8.706, 2.199, 14.47], [1.774, 3.086, 19.358], [10.15, 5.696, 7.309], [8.615, 6.378, 12.684], [1.544, 3.213, 7.614], [5.978, 0.838, 9.455], [6.539, 0.26, 5.691], [0.088, 8.867, 9.011], [5.784, 6.479, 8.674], [7.687, 3.846, 7.822], [4.573, 2.698, 7.934], [2.691, 8.977, 13.535], [5.021, 7.308, 9.831], [0.469, 8.68, 7.429], [9.09, 5.178, 6.184], [5.91, 8.46, 10.378], [5.279, 3.87, 8.849], [2.883, 9.242, 15.13], [10.352, 9.984, 6.653], [1.656, 2.682, 11.944], [10.127, 8.875, 13.933], [9.738, 0.863, 8.783], [3.199, 2.41, 18.766], [5.798, 6.813, 7.066], [9.267, 4.93, 10.202], [4.536, 1.378, 8.89], [9.944, 0.983, 7.183], [3.575, 8.362, 7.515], [9.041, 7.926, 13.156], [6.461, 5.6, 6.237], [7.179, 10.502, 13.817], [6.073, 9.755, 6.908], [3.378, 7.479, 13.467], [9.519, 5.755, 8.802], [6.605, 8.215, 6.756], [3.15, 3.108, 7.273], [6.627, 10.364, 8.324], [1.504, 2.949, 9.202], [10.481, 7.232, 6.912], [4.209, 1.551, 22.94], [2.519, 5.26, 21.011], [0.706, 8.272, 24.33], [0.704, 9.526, 22.746], [0.116, 5.036, 18.807], [5.955, 5.688, 23.229], [4.065, 8.653, 19.581], [0.709, 6.801, 22.942], [5.955, 4.313, 24.7], [7.703, 9.528, 22.747], [9.456, 5.689, 23.229], [4.208, 3.02, 24.331], [10.105, 8.547, 15.512], [9.186, 1.589, 19.291], [9.443, 6.719, 19.187], [7.505, 2.632, 19.473], [7.706, 6.804, 22.939], [8.161, 10.478, 16.045], [5.648, 8.36, 14.444], [0.709, 4.275, 22.75], [5.741, 9.042, 17.18], [1.362, 0.733, 16.031], [0.678, 4.285, 20.629], [0.555, 9.547, 20.598], [9.401, 9.317, 17.461], [2.458, 1.873, 24.757], [2.456, 4.314, 24.708], [9.439, 0.35, 21.096], [7.659, 9.574, 20.644], [9.451, 1.874, 24.757], [2.458, 7.124, 24.757], [5.98, 5.006, 21.049], [0.218, 7.636, 17.843], [3.869, 4.765, 17.103], [2.29, 0.093, 21.097], [5.956, 9.564, 24.705], [7.707, 1.556, 22.931], [4.206, 6.803, 22.938], [1.406, 7.765, 20.322], [9.454, 0.438, 23.23], [4.238, 4.292, 20.544], [5.955, 7.122, 24.756], [9.456, 7.124, 24.755], [4.212, 9.527, 22.744], [4.203, 4.276, 22.748], [2.456, 0.438, 23.229], [7.777, 5.554, 19.048], [8.079, 10.402, 18.793], [0.705, 1.551, 22.946], [2.671, 7.366, 18.959], [4.208, 8.272, 24.329], [5.973, 0.247, 21.067], [2.456, 9.565, 24.698], [7.706, 3.022, 24.326], [4.114, 10.5, 20.354], [9.37, 8.342, 20.414], [7.706, 4.28, 22.744], [5.961, 1.871, 24.754], [7.705, 8.273, 24.33], [9.455, 4.316, 24.701], [5.958, 0.436, 23.229], [9.689, 2.989, 20.698], [10.071, 2.518, 17.73], [7.845, 4.228, 20.539], [6.017, 9.948, 15.606], [2.654, 3.04, 17.159], [0.706, 3.024, 24.334], [2.151, 5.724, 17.43], [2.457, 5.686, 23.234], [9.451, 9.565, 24.702], [8.23, 7.828, 17.898], [3.86, 2.228, 20.384], [4.252, 5.901, 18.867], [0.786, 2.354, 14.338], [3.92, 1.641, 12.05], [6.643, 7.993, 20.486], [1.1, 8.544, 13.37], [3.192, 10.16, 12.625], [6.021, 4.069, 12.113], [0.653, 4.108, 15.696], [2.466, 8.736, 17.48], [3.008, 2.39, 14.238], [1.525, 7.311, 15.968], [6.935, 3.715, 14.137], [4.457, 0.841, 15.927], [7.153, 9.269, 11.866], [6.098, 7.311, 18.601], [0.151, 10.36, 18.749], [5.01, 3.586, 15.718], [2.738, 10.43, 16.676], [7.117, 6.678, 12.051], [0.804, 3.793, 17.47], [9.529, 5.562, 21.066]]}, "notes_on_the_results": {"known_limit": "Where our DFT code holds a lanthanide's 4f shell in the core, it uses pslibrary's PAW files with an added f projector. That projector was set by agreement with VASP, so a repeat in VASP isn't wholly independent. "}, "run_times": ["melt and quench of 2 cells with the learned potential PET-MAD, 64 runs (165 atoms): 2,816 to 5,030 s each on 4 vCPUs (AMD EPYC, Intel Xeon).", "r²SCAN relaxation in our DFT code, 128 runs (165 atoms): 167 to 1,316 s each on 16 vCPUs (AMD EPYC, Intel Xeon).", "HSE06 single point in our DFT code, 4 runs (165 atoms): 504 to 948 s each on 16 vCPUs (AMD EPYC, Intel Xeon)."]}